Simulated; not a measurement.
{"formula": "Na2PtO2", "space_group": "Immm", "property": "effective masses", "method": {"name": "r²SCAN without spin–orbit coupling or phonons, as the bare bands' conductivity masses, averaged over each edge's carriers at 300 K", "program": "The DFT code and BoltzTraP2 26.3.1", "known_error": "We have no test on the edges of a gap that may lie between d levels, whose masses depend strongly on the functional."}, "notes": ["A carrier's mass is the harmonic mean over directions.", "The distance to the next band is the least at one k-point, among the states within 0.1 eV of the edge.", "Spin–orbit coupling on its heavy atoms can change the masses markedly.", "Coordinates of k are in the reciprocal axes of the conventional cell.", "The remaining notes are on the crystal's structure and ground state.", "In our tests on compounds of Rh, Ir, Pd, Pt or Au with oxygen or a halogen, the gap in r²SCAN was typically 30 to 50% narrower than HSE06's, which may itself be too wide."], "caution": "Some of these results are doubtful; see the notes after them.", "structure": {"cell": {"a": 3.138, "b": 4.571, "c": 9.428}, "sites": [["Na", "4i", 0, 0, 0.3237], ["Pt", "2a", 0, 0, 0], ["O", "4j", 0.5, 0, 0.1401]], "relaxed_in": "r²SCAN", "starting_structure": "a measured one from the Crystallography Open Database"}, "values": {"electron_mass_mₑ": 0.99, "electron_masses_by_direction_mₑ": {"along a": 0.55, "along c": 1.2, "along b": 2.6}, "electron_density_of_states_mass_mₑ": 1.9, "effective_density_of_conduction_states_at_300_K_per_cm3": 6.3e+19, "conduction_bottom_at": "near k = (0.29, 0, 1)", "distance_to_the_next_conduction_band_eV": 2.17, "hole_mass_mₑ": 2.6, "hole_masses_by_direction_mₑ": {"along a": 1.0, "along b": 9.4, "along c": 11}, "hole_density_of_states_mass_mₑ": 7.3, "effective_density_of_valence_states_at_300_K_per_cm3": 4.9e+20, "valence_top_at": "zone-boundary point k = (0, 0, 1)", "distance_to_the_next_valence_band_eV": 1.03}, "ground_state": {"method": "r²SCAN", "program": "dft", "energy_above_hull_meV_per_atom": 0, "magnetic_order": "none"}, "notes_on_the_results": {"notes": ["HSE06 puts the conduction bottom near k = (0, 0.46, 0), so the electrons' masses may differ from these."]}, "run_times": {"this_property": ["r²SCAN single point with band energies, 6 runs (5 atoms, 128 k-points): from 5 s (bands at 1 k-point) to 8 s (bands at 320 k-points) on 4 vCPUs, summing to 43 s.", "BoltzTraP2, band interpolation and Boltzmann transport (5 atoms, 2 bands, 679 irreducible k-points): 11 s on 4 vCPUs (AMD EPYC).", "Together these used 3.6 vCPU-minutes."]}}